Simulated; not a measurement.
{"formula": "Ba2V2O5", "space_group": "P4/mmm", "property": "magnetic ground state among collinear orders", "method": {"name": "r²SCAN+U (U = 1 eV on V)", "program": "dft", "known_error": "On oxides and halides with a U in our tests, it told rightly whether a magnet has a net moment or is an antiferromagnet in 158 of 184, missed measured ordered moments by 0.3 μB on average, and gave an order to 10 of 11 that really have none. Its competing phases and elements may have used one too. Put on one zero, their energies agreed within 0.13 meV per atom in nine of ten, but about one magnetic run in fifty ended in another state."}, "notes": ["The moments are spins alone, and a site's is that within a sphere whose radius is about 0.4 of its atom's shortest bond."], "caution": "Some of these results are doubtful; see the notes after them.", "structure": {"cell": {"a": 3.963, "c": 8.208}, "sites": [["Ba", "1a", 0, 0, 0], ["Ba", "1b", 0, 0, 0.5], ["V", "2h", 0.5, 0.5, 0.2369], ["O", "1c", 0.5, 0.5, 0], ["O", "4i", 0, 0.5, 0.2685]], "relaxed_in": "r²SCAN+U (U = 1 eV on V)", "starting_structure": "a calculated one from the Materials Project"}, "values": {"magnetic_order": "antiferromagnetic", "kind_of_order_is_decided_in_this_method": true, "net_moment_μB_per_formula_unit": 0.0, "site_moments_μB": {"V": [1.42, -1.42]}, "list_of_orders": [{"order": "the ground state's order (spins opposed in all of the V–V pairs at 3.91 Å, none at 3.96 Å and all at 4.31 Å)", "energy_meV_per_magnetic_atom": -36}, {"order": "spins opposed in all of the V–V pairs at 3.91 Å, none at 3.96 Å and none at 4.31 Å", "energy_meV_per_magnetic_atom": -33}, {"order": "spins opposed in all of the V–V pairs at 3.91 Å, half at 3.96 Å and all at 4.31 Å", "energy_meV_per_magnetic_atom": -33}, {"order": "spins opposed in all of the V–V pairs at 3.91 Å, half at 3.96 Å and none at 4.31 Å", "energy_meV_per_magnetic_atom": -32}, {"order": "spins opposed in all of the V–V pairs at 3.91 Å, all at 3.96 Å and all at 4.31 Å", "energy_meV_per_magnetic_atom": -12.3}, {"order": "parallel spins", "energy_meV_per_magnetic_atom": 0}]}, "ground_state": {"method": "r²SCAN+U", "program": "dft", "energy_above_hull_meV_per_atom": 105}, "notes_on_the_results": {"notes": ["By their coarse meshes of k-points, the list's energies can be several meV off.", "Another structure of this formula, one from the Materials Project in space group Cmme, lies 10 meV per atom below the crystal.", "The lowest calculated mixture of competing phases rests on the fitted energy of V, with which that metal's compounds are usually off by 0.1 eV for each of its atoms, and seldom by over 0.3. Alloys and other metal-rich compounds of V are left out in r²SCAN+U, and one of them might lower the mixture.", "Spins are opposed in all of the V–V pairs at 3.89 Å and in none at 3.96 Å. The spins form alternating (001) layers, 3.9 to 4.3 Å apart. The pairs that O bridges at over 140° are V–O–V at 3.89 Å (180°), all opposed; and V–O–V at 3.96 Å (165°), all parallel.", "This is the lowest state found from 13 collinear starts. The list's distances and energies, per V, are from rougher runs with fewer k-points, on the structure relaxed from parallel spins. With the two compared states relaxed and with the full k-points, this state lies 39 meV per V below parallel spins. The list leaves out further states, from −9.4 up.", "The electrons with a U may settle in several states, and this is the lowest that a search found in this cell.", "The crystal comes out as a metal with its U, which suits insulators: a U favours moments, and an order of charges or orbitals that would open a gap can be missed."]}}